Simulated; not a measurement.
{"formula": "LaCo3Cr4O12", "space_group": "Im-3", "property": "Bader charges", "method": {"name": "r²SCAN+U (U = 2.3 eV on Co and 1 eV on Cr), with Bader's analysis of the density", "program": "our DFT code", "known_error": "In our tests on over 100 crystals, our DFT code's and VASP's mean charges of an element differed by 0.01 e in the median, and by about 0.3 e at most, in perchlorates, where our DFT code's match a calculation with all the electrons."}, "notes": ["A Bader charge is not an oxidation state: in a salt it's usually smaller, and in an alloy it also counts how the atoms share the space.", "Our own script averages the atoms' charges, and gives any maximum of the density on a bond between two like atoms of a non-metal or metalloid to those atoms.", "The remaining notes are on the crystal's structure and ground state.", "In our tests on oxides, the gap in r²SCAN with a U missed measured ones by 0.5 eV on average, and was about as often too wide as too narrow.", "r²SCAN+U can choose the wrong magnetic order, or give one to a crystal that really has none."], "structure": {"cell": {"a": 7.349}, "sites": [["La", "2a", 0, 0, 0], ["Co", "6b", 0, 0.5, 0.5], ["Cr", "8c", 0.25, 0.25, 0.25], ["O", "24g", 0, 0.1746, 0.312]], "relaxed_in": "r²SCAN+U (U = 2.3 eV on Co and 1 eV on Cr)", "starting_structure": "a calculated one from the Alexandria database"}, "values": {"mean_charges_e": {"La": 2.13, "Co": 1.52, "Cr": 1.9, "O": -1.19}, "mean_basin_volumes_Å3": {"La": 15.7, "Co": 8.8, "Cr": 7.3, "O": 10.6}}, "ground_state": {"method": "r²SCAN+U", "program": "our DFT code", "energy_above_hull_meV_per_atom": 62, "magnetic_order": "antiferromagnetic"}, "run_times": {"this_property": ["Our DFT code, r²SCAN+U single point with Bader charges (40 atoms, 108 k-points, spin-polarised): 44 s on 16 vCPUs (AMD EPYC)."]}}